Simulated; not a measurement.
{"formula": "AgHgSBr", "space_group": "Pmma", "property": "infrared spectrum", "method": {"name": "r²SCAN+rVV10, from the harmonic vibrations at Γ and the Born charges, with the response to a field in r²SCAN", "program": "dft", "known_error": "In our tests of r²SCAN on 200 measured infrared and Raman lines of 41 crystals, half of the frequencies were within 1.6% and nine in ten within 7%, soft ones worst, but no intensity was compared with a measurement."}, "notes": ["By symmetry, the optical modes are 7Ag + 2B1g + 7B2g + 5B3g, seen in Raman spectra alone; 8B1u + 5B2u + 8B3u, seen in infrared spectra alone; and 3Au, seen in neither.", "Only a few kinds of bond are examined in naming a mode's motion, so it may also stretch others.", "The lines are at their harmonic, transverse frequencies, and a negative one is imaginary. Stability away from Γ wasn't calculated. Intensities are areas, averaged over directions and for a mole of the formula as it's written. A relative one has the largest as 100, and is null where symmetry forbids the line. Brackets give the direction of the field that is absorbed. Only the main shares of the kinetic energy are given.", "The values leave out spin–orbit coupling.", "The remaining notes are on the crystal's structure and ground state.", "A real form can lie above another if it is made at high pressure or temperature. DFT can also misrank two forms, as r²SCAN puts rutile above anatase, and hcp Co above bcc.", "r²SCAN+rVV10 puts Cu's and Ag's filled d levels too high, so such a compound's gap is typically 0.6 to 1.1 eV too narrow, and can close."], "caution": "Some of these results are doubtful; see the notes after them.", "values": {"infrared_active_lines": 21, "strongest_line_cm-1": 334, "its_intensity_km_per_mol": 77.8, "total_intensity_km_per_mol": 375, "highest_polar_longitudinal_frequency_cm-1": 345, "lines": [{"frequency_cm-1": -19, "symmetry": "B3u (∥ a)", "relative_intensity": 6, "raman_active": false, "kinetic_energy": "Ag 84%"}, {"frequency_cm-1": -13, "symmetry": "B2g", "relative_intensity": null, "raman_active": true, "kinetic_energy": "Ag 95%"}, {"frequency_cm-1": 20, "symmetry": "B3g", "relative_intensity": null, "raman_active": true, "kinetic_energy": "Hg 46%, Ag 34%"}, {"frequency_cm-1": 27, "symmetry": "Au", "relative_intensity": null, "raman_active": false, "kinetic_energy": "Hg 55%, Ag 36%"}, {"frequency_cm-1": 35, "symmetry": "B1u (∥ c)", "relative_intensity": 0, "raman_active": false, "kinetic_energy": "Hg 56%, Ag 43%"}, {"frequency_cm-1": 35, "symmetry": "B1g", "relative_intensity": null, "raman_active": true, "kinetic_energy": "Ag 81%, S 19%"}, {"frequency_cm-1": 39, "symmetry": "Ag", "relative_intensity": null, "raman_active": true, "kinetic_energy": "Ag 60%, Hg 32%"}, {"frequency_cm-1": 39, "symmetry": "B2u (∥ b)", "relative_intensity": 2, "raman_active": false, "kinetic_energy": "Hg 93%"}, {"frequency_cm-1": 39, "symmetry": "B2g", "relative_intensity": null, "raman_active": true, "kinetic_energy": "Ag 47%, Br 25%, Hg 22%"}, {"frequency_cm-1": 44, "symmetry": "B3u (∥ a)", "relative_intensity": 6, "raman_active": false, "kinetic_energy": "Hg 68%, S 17%"}, {"frequency_cm-1": 49, "symmetry": "B3u (∥ a)", "relative_intensity": 0, "raman_active": false, "kinetic_energy": "Hg 49%, Ag 30%, Br 21%"}, {"frequency_cm-1": 56, "symmetry": "B3g", "relative_intensity": null, "raman_active": true, "kinetic_energy": "Ag 46%, Hg 44%"}, {"frequency_cm-1": 56, "symmetry": "B1u (∥ c)", "relative_intensity": 19, "raman_active": false, "kinetic_energy": "Hg 53%, Ag 36%"}, {"frequency_cm-1": 57, "symmetry": "Au", "relative_intensity": null, "raman_active": false, "kinetic_energy": "Ag 47%, Hg 44%"}, {"frequency_cm-1": 58, "symmetry": "B2u (∥ b)", "relative_intensity": 12, "raman_active": false, "kinetic_energy": "Hg 40%, Ag 34%, Br 20%"}, {"frequency_cm-1": 60, "symmetry": "Ag", "relative_intensity": null, "raman_active": true, "kinetic_energy": "Hg 49%, Ag 33%, Br 17%"}, {"frequency_cm-1": 66, "symmetry": "Ag", "relative_intensity": null, "raman_active": true, "kinetic_energy": "Br 67%, Ag 33%"}, {"frequency_cm-1": 67, "symmetry": "B2g", "relative_intensity": null, "raman_active": true, "kinetic_energy": "Hg 50%, Br 24%"}, {"frequency_cm-1": 67, "symmetry": "B3u (∥ a)", "relative_intensity": 44, "raman_active": false, "kinetic_energy": "Br 61%, Hg 30%"}, {"frequency_cm-1": 72, "symmetry": "B2u (∥ b)", "relative_intensity": 47, "raman_active": false, "kinetic_energy": "Br 73%, Ag 23%"}, {"frequency_cm-1": 72, "symmetry": "B1u (∥ c)", "relative_intensity": 27, "raman_active": false, "kinetic_energy": "Br 58%, Hg 41%"}, {"frequency_cm-1": 75, "symmetry": "Ag", "relative_intensity": null, "raman_active": true, "kinetic_energy": "Ag 49%, Br 32%, Hg 19%"}, {"frequency_cm-1": 77, "symmetry": "B3g", "relative_intensity": null, "raman_active": true, "kinetic_energy": "Br 99%"}, {"frequency_cm-1": 79, "symmetry": "B3g", "relative_intensity": null, "raman_active": true, "kinetic_energy": "Br 88%"}, {"frequency_cm-1": 79, "symmetry": "B2u (∥ b)", "relative_intensity": 9, "raman_active": false, "kinetic_energy": "Br 81%, Hg 17%"}, {"frequency_cm-1": 81, "symmetry": "B1u (∥ c)", "relative_intensity": 0, "raman_active": false, "kinetic_energy": "Ag 69%, Hg 16%"}, {"frequency_cm-1": 83, "symmetry": "B2g", "relative_intensity": null, "raman_active": true, "kinetic_energy": "Br 85%"}, {"frequency_cm-1": 87, "symmetry": "B3u (∥ a)", "relative_intensity": 6, "raman_active": false, "kinetic_energy": "Hg 57%, Br 31%"}, {"frequency_cm-1": 90, "symmetry": "B1u (∥ c)", "relative_intensity": 1, "raman_active": false, "kinetic_energy": "Hg 65%, Br 26%"}, {"frequency_cm-1": 98, "symmetry": "B3u (∥ a)", "relative_intensity": 10, "raman_active": false, "kinetic_energy": "Br 50%, Ag 46%"}, {"frequency_cm-1": 104, "symmetry": "B2g", "relative_intensity": null, "raman_active": true, "kinetic_energy": "Br 63%, Ag 35%"}, {"frequency_cm-1": 137, "symmetry": "Ag", "relative_intensity": null, "raman_active": true, "kinetic_energy": "Br 74%, Ag 26%"}, {"frequency_cm-1": 144, "symmetry": "B1u (∥ c)", "relative_intensity": 68, "raman_active": false, "kinetic_energy": "Br 79%, Ag 19%"}, {"frequency_cm-1": 263, "symmetry": "B1g", "relative_intensity": null, "raman_active": true, "kinetic_energy": "S 81%, Ag 19%", "motion": "stretches Ag–S"}, {"frequency_cm-1": 271, "symmetry": "Au", "relative_intensity": null, "raman_active": false, "kinetic_energy": "S 83%, Ag 17%", "motion": "stretches Ag–S"}, {"frequency_cm-1": 272, "symmetry": "B3g", "relative_intensity": null, "raman_active": true, "kinetic_energy": "S 83%, Ag 17%", "motion": "stretches Ag–S"}, {"frequency_cm-1": 278, "symmetry": "B2u (∥ b)", "relative_intensity": 30, "raman_active": false, "kinetic_energy": "S 84%, Ag 15%", "motion": "stretches Ag–S"}, {"frequency_cm-1": 290, "symmetry": "B2g", "relative_intensity": null, "raman_active": true, "kinetic_energy": "S 99%", "motion": "stretches Hg–S"}, {"frequency_cm-1": 295, "symmetry": "Ag", "relative_intensity": null, "raman_active": true, "kinetic_energy": "S 98%", "motion": "stretches Hg–S"}, {"frequency_cm-1": 302, "symmetry": "Ag", "relative_intensity": null, "raman_active": true, "kinetic_energy": "S 100%", "motion": "stretches Hg–S"}, {"frequency_cm-1": 307, "symmetry": "B1u (∥ c)", "relative_intensity": 6, "raman_active": false, "kinetic_energy": "S 99%", "motion": "stretches Hg–S"}, {"frequency_cm-1": 330, "symmetry": "B3u (∥ a)", "relative_intensity": 7, "raman_active": false, "kinetic_energy": "S 79%, Hg 21%", "motion": "stretches Hg–S"}, {"frequency_cm-1": 330, "symmetry": "B2g", "relative_intensity": null, "raman_active": true, "kinetic_energy": "S 80%, Hg 20%", "motion": "stretches Hg–S"}, {"frequency_cm-1": 334, "symmetry": "B3u (∥ a)", "relative_intensity": 100, "raman_active": false, "kinetic_energy": "S 81%, Hg 19%", "motion": "stretches Hg–S"}, {"frequency_cm-1": 336, "symmetry": "B1u (∥ c)", "relative_intensity": 82, "raman_active": false, "kinetic_energy": "S 79%, Hg 20%", "motion": "stretches Hg–S"}]}, "structure": {"cell": {"a": 9.209, "b": 4.711, "c": 9.61}, "sites": [["Ag", "4i", 0.0864, 0, 0.2898], ["Hg", "2b", 0, 0.5, 0], ["Hg", "2f", 0.25, 0.5, 0.7277], ["S", "4j", -0.008, 0.5, 0.7521], ["Br", "2e", 0.25, 0, 0.0109], ["Br", "2e", 0.25, 0, 0.5259]], "relaxed_in": "r²SCAN+rVV10", "starting_structure": "a measured one from the Crystallography Open Database"}, "ground_state": {"method": "r²SCAN+rVV10", "program": "dft", "energy_above_hull_meV_per_atom": 10, "magnetic_order": "none"}, "notes_on_the_results": {"notes": ["The second strongest line, at 336 cm⁻¹, is 82% as strong as the strongest, so a small error could make them change places.", "The Born charges, as means over directions and each element's atoms, are 1.18 for Ag, 1.85 for Hg, −1.29 for S and −1.75 for Br. A line's dipole needn't follow from the mean Born charges, since their principal values run from 0.95 to 1.52 for Ag, from 1.54 to 2.35 for Hg, from −1.76 to −0.82 for S and from −2.43 to −1.21 for Br.", "The lowest vibration at Γ, at 19i cm⁻¹, is too near zero to tell whether the crystal would distort.", "The remaining notes are on the crystal's structure and ground state.", "The crystal lies 10 meV per atom above another structure of this formula, one from our own calculations in space group Pbam."]}, "run_times": {"this_property": ["r²SCAN+rVV10 finite-difference Γ-point phonons with their ground state (16 atoms, 32 k-points): 73 s on 16 vCPUs (AMD EPYC).", "r²SCAN DFPT permittivity and Born charges with their ground state (16 atoms, 32 k-points, further k-points of its own for the field's response): 2.5 min on 4 vCPUs (Intel Xeon 6975P-C).", "Together these used 30 vCPU-minutes."]}}